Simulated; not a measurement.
{"formula": "Ba2SiSe4", "space_group": "P2_1/m", "property": "Seebeck coefficient against doping and temperature", "of": {"carriers": "electrons"}, "method": {"name": "Boltzmann equation at a constant relaxation time, on r²SCAN's bands with spin–orbit coupling and without rVV10", "program": "The DFT code and BoltzTraP2 26.3.1", "known_error": "In our only tests with gaps over 1 eV in r²SCAN, on three oxides and TiCoSb, whose gaps reach 2.2 eV, it fell short of all 14 measured coefficients, typically by a third. Our checks add no k-points between the lines that a note describes, so a value can occasionally be off by several times what they show, above all where many bands cross near an edge, as in a supercell."}, "notes": ["Each mass is that of one parabolic band with as many electrons and the same conductivity or Seebeck coefficient.", "The values without an axis are for grains of all orientations side by side. In so low a symmetry the axes are the conductivity's principal ones, which are found anew at each doping and temperature.", "While one sign of carrier conducts, the coefficient depends on how the relaxation time changes with energy, and not on its length. The second set of values has scattering in proportion to the density of states, which in doped crystals missed measurements by more, nearly always falling short, and sometimes had the wrong sign.", "The highest power factor is sought among the dopings of 10¹⁷ to 10²¹ per cm³ that give the coefficient the carriers' own sign, and leave the Fermi level within 0.5 eV of the gap.", "Doping only moves the Fermi level in the static crystal's bands, which is crude at 10²¹ per cm³. Phonon drag and polarons are left out, and whether the crystal can be so doped or so heated isn't calculated.", "The remaining notes are on the crystal's structure and ground state.", "The gap in r²SCAN+rVV10 is typically 20 to 30% too narrow, by our tests."], "caution": "The crystal's structure or ground state is in some doubt; see the notes after the results.", "values": {"net_doping_per_cm3": [1e+18, 1e+19, 1e+20, 1e+21], "seebeck_coefficient_microvolt_per_K": {"300 K": [-540, -343, -157, -50], "600 K": [-632, -434, -242, -94], "900 K": [-692, -494, -299, -130]}, "seebeck_coefficient_with_scattering_by_density_of_states_microvolt_per_K": {"300 K": [-493, -297, -115, -2], "600 K": [-573, -375, -181, -34], "900 K": [-626, -428, -233, -71]}, "seebeck_coefficient_by_axis_microvolt_per_K": {"best conducting": {"300 K": [-533, -336, -151, -48], "600 K": [-626, -428, -236, -88], "900 K": [-682, -484, -290, -122]}, "second": {"300 K": [-538, -341, -155, -38], "600 K": [-621, -423, -231, -87], "900 K": [-682, -484, -289, -126]}, "third": {"300 K": [-579, -382, -193, -76], "600 K": [-684, -486, -292, -120], "900 K": [-737, -539, -342, -149]}}, "conductivity_over_relaxation_time_1e18_per_ohm_m_s": {"300 K": [0.039, 0.39, 3.7, 23], "600 K": [0.031, 0.31, 3.0, 21], "900 K": [0.026, 0.26, 2.5, 20]}, "conductivity_over_relaxation_time_by_axis_1e18_per_ohm_m_s": {"best conducting": {"300 K": [0.054, 0.53, 4.9, 30], "600 K": [0.04, 0.4, 3.8, 26], "900 K": [0.032, 0.32, 3.0, 23]}, "second": {"300 K": [0.052, 0.51, 4.8, 25], "600 K": [0.04, 0.4, 3.8, 24], "900 K": [0.031, 0.31, 3.0, 22]}, "third": {"300 K": [0.011, 0.12, 1.3, 15], "600 K": [0.013, 0.14, 1.4, 14], "900 K": [0.014, 0.14, 1.4, 13]}}, "fermi_level_above_the_conduction_band_bottom_eV": {"300 K": [-0.1, -0.04, 0.04, 0.19], "600 K": [-0.26, -0.14, -0.01, 0.18], "900 K": [-0.45, -0.27, -0.08, 0.15]}, "conductivity_mass_in_electron_masses": {"300 K": [0.72, 0.73, 0.77, 1.2], "600 K": [0.9, 0.9, 0.94, 1.3], "900 K": [1.1, 1.1, 1.1, 1.4]}, "seebeck_mass_in_electron_masses": {"300 K": [1.4, 1.4, 1.4, 1.7], "600 K": [1.5, 1.5, 1.5, 1.7], "900 K": [1.6, 1.6, 1.6, 1.7]}, "highest_power_factor_over_relaxation_time_1e10_W_per_m_K2_s": {"300 K": 9.1, "600 K": 21, "900 K": 34}, "doping_at_that_power_factor_per_cm3": {"300 K": 1e+20, "600 K": 4e+20, "900 K": 6e+20}, "seebeck_coefficient_at_that_power_factor_microvolt_per_K": {"300 K": -154, "600 K": -150, "900 K": -159}, "gap_of_these_bands_eV": 2.75}, "structure": {"cell": {"a": 6.878, "b": 7.03, "c": 9.194, "beta": 109.24}, "sites": [["Ba", "2e", 0.2088, 0.25, 0.0415], ["Ba", "2e", 0.2956, 0.25, 0.5813], ["Si", "2e", 0.8007, 0.25, 0.2148], ["Se", "2e", 0.589, 0.25, 0.3595], ["Se", "2e", 0.6444, 0.25, 0.9534], ["Se", "4f", 0.0112, 0.5052, 0.277]], "relaxed_in": "r²SCAN+rVV10", "starting_structure": "a calculated one from the Materials Project"}, "ground_state": {"method": "r²SCAN+rVV10", "program": "dft", "energy_above_hull_meV_per_atom": 0, "magnetic_order": "none"}, "notes_on_the_results": {"notes": ["The bands have a gap of 2.75 eV, against a gap of 2.81 eV without spin–orbit coupling.", "Within 0.3 eV of their bottom, the conduction bands have minima at Γ (one valley), at the zone-boundary point k = (0.5, 0, 0) (one valley, 0.02 eV higher) and at a point near k = (0.5, 0.35, 0) (2 valleys, 0.16 eV higher). Here k is in the reciprocal axes of the conventional cell. Valleys with a barrier of under 15 meV between them count as one. Where two bands cross, the interpolation can make the crossing look like a valley.", "The sums count the calculated bands' states within 1.2 eV of the band edges, with BoltzTraP2's limit on the Fermi function's argument (fd._FD_XMAX) set to 60. For the second set, our script finds the mean squared velocity at each energy in bins of 0.005 meV, on up to eight randomly shifted k-meshes.", "BoltzTraP2 interpolated the bands from 713 k-points that symmetry leaves distinct, and misses further points near the edges by about 1 meV. The crystal's lattice planes lie up to 8.7 Å apart, so each k-point near a band edge was put on a line of 12 across the zone, at right angles to those planes. As a check, the sums were repeated with lines of half as many, and with a Fourier series that is smoother from one line to the next, each time with other random shifts. That changes the given tables of Seebeck coefficients and conductivities by 2% or less, with a coefficient's size taken as at least 86 μV/K and at most 500.", "The remaining notes are on the crystal's structure and ground state.", "Learned potentials relaxed some other structures of this formula and put them higher, and DFT didn't calculate them, so one may still be lower."]}, "run_times": {"this_property": ["r²SCAN single point, 2 runs (14 atoms): 5 s (24 k-points) and 21 s (96 k-points) on 4 vCPUs.", "r²SCAN single point with band energies, 3 runs (14 atoms, 24 k-points): from 14 s (bands at 11 k-points) to 31 s (bands at 75 k-points) on 4 vCPUs (Intel Xeon), summing to 71 s.", "r²SCAN+SOC single point with band energies, 5 runs (14 atoms, 24 k-points): from 34 s (bands at 33 k-points) to 8.0 min (bands at 211 k-points) on 16 vCPUs, summing to 18 min.", "BoltzTraP2, band interpolation and Boltzmann transport, 3 runs (14 atoms, 15 bands): from 10 s (554 irreducible k-points) to 13 s (713 irreducible k-points) on 4 vCPUs (AMD EPYC), summing to 34 s.", "BoltzTraP2, band interpolation and search for valleys (14 atoms, 15 bands, 296 irreducible k-points): 3 s on 4 vCPUs (AMD EPYC).", "Together these used 4.9 vCPU-hours."]}}